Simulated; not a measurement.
{"formula": "Sr2Pt4Ge3Si", "space_group": "P-4m2", "property": "plasma frequency and Fermi velocity", "method": {"name": "r²SCAN", "program": "The DFT code and BoltzTraP2 26.3.1", "known_error": "In our tests on 28 metals, its plasma frequencies missed the measured ones by 13% in the median and were mostly too high, most of all in the magnets Fe and FeSn, at 1.7 and 2.6 times the measured."}, "notes": ["BoltzTraP2 interpolated the bands from 276 irreducible k-points. The sums over the Fermi surface are at 300 K, without spin–orbit coupling. The plasma frequency is Drude's, unscreened. All electrons are taken to have one mean free path λ, which isn't calculated. Correlations that make electrons heavier are left out."], "structure": {"cell": {"a": 4.382, "c": 10.086}, "sites": [["Sr", "2g", 0, 0.5, 0.2546], ["Pt", "1a", 0, 0, 0], ["Pt", "1b", 0.5, 0.5, 0], ["Pt", "2g", 0, 0.5, 0.6176], ["Ge", "1c", 0.5, 0.5, 0.5], ["Ge", "2g", 0, 0.5, 0.8716], ["Si", "1d", 0, 0, 0.5]], "relaxed_in": "r²SCAN", "starting_structure": "a calculated one from the Alexandria database"}, "values": {"plasma_frequency_eV": 4.92, "rms_fermi_velocity_1e5_m_per_s": 6.68, "resistivity_times_mean_free_path_1e-16_ohm_m2": 13.9, "lowest_plasma_frequency_eV": 2.76, "highest_plasma_frequency_eV": 5.7, "resistivity_times_mean_free_path_along_best_axis_1e-16_ohm_m2": 10.1, "resistivity_times_mean_free_path_along_worst_axis_1e-16_ohm_m2": 53.1}, "ground_state": {"method": "r²SCAN", "program": "dft", "energy_above_hull_meV_per_atom": 21, "magnetic_order": "none"}, "notes_on_the_results": {"notes": ["The plasma frequency is 5.70 eV in the ab plane and 2.76 along c, with a root mean square of 4.92. On their own k-mesh, these sums have 0.40 states per eV and atom at the Fermi level.", "The resistivity times λ is 10.1 × 10⁻¹⁶ Ω m² in the ab plane and 53.1 along c, with a harmonic mean of 13.9."]}, "run_times": {"this_property": ["r²SCAN single point with band energies (10 atoms, 256 k-points, bands at 50 k-points): 26 s on 4 vCPUs (AMD EPYC).", "r²SCAN single point with band energies, 4 runs (10 atoms, 256 k-points): from 15 s (bands at 126 k-points) to 35 s (bands at 320 k-points) on 16 vCPUs (AMD EPYC), summing to 1.7 min.", "BoltzTraP2, band interpolation and Boltzmann transport, 3 runs (10 atoms, 7 bands): from 6 s (50 irreducible k-points) to 11 s (276 irreducible k-points) on 4 vCPUs, summing to 24 s.", "Together these used 31 vCPU-minutes."]}}